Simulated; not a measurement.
{"formula": "PbHfO3", "space_group": "Pbam", "property": "relaxed structure and ground state", "method": {"name": "r²SCAN", "program": "VASP 6.6.1", "in_general": "The crystal is relaxed with density functional theory in VASP, a plane-wave PAW code, using r²SCAN, a meta-GGA functional, with spin. DFT starts from a learned potential's guess (PET-MAD or PET-OMat) where that lies near the starting structure, and from the starting structure too where the guess goes far. A few collinear magnetic orders are tried wherever a moment survives, and the relaxation keeps the starting symmetry unless such an order lowers it. All this is at 0 K, for perfectly ordered crystals, without zero-point energy, spin–orbit coupling, a Hubbard U or long-range dispersion forces. VASP gives the energies, forces and stresses, and our own optimiser moves the atoms and the cell, with the stress corrected for the finite cutoff.", "caveats": ["Spin–orbit coupling, which is left out, may narrow this gap. In our tests on 186 insulators with lead, pooled over methods from PBE and r²SCAN to hybrids and G₀W₀, it took 0.3 eV off the gap in the median, and up to 1.4.", "In tests, the formation energies of hafnium's oxides and nitrides differed by up to 0.07 eV per atom between programs that used the same functional."]}, "structure": {"cell": {"a": 5.861, "b": 11.726, "c": 8.186}, "sites": [["Pb", "4g", 0.208, 0.1298, 0], ["Pb", "4h", 0.2024, 0.1242, 0.5], ["Hf", "8i", 0.2423, 0.376, 0.2504], ["O", "4e", 0, 0, 0.2925], ["O", "4f", 0, 0.5, 0.269], ["O", "4g", 0.205, 0.902, 0], ["O", "4h", 0.2283, 0.8463, 0.5], ["O", "8i", 0.0276, 0.2396, 0.2219]], "relaxed_in": "r²SCAN", "starting_structure": "a measured one from the Crystallography Open Database", "before_relaxation": {"space_group": "Pbam", "cell": {"a": 5.84, "b": 11.706, "c": 8.175}, "sites": [["Pb", "4g", 0.2072, 0.1298, 0], ["Pb", "4h", 0.2114, 0.1232, 0.5], ["Hf", "8i", 0.2421, 0.3745, 0.2545], ["O", "4e", 0, 0, 0.2932], ["O", "4f", 0, 0.5, 0.265], ["O", "4g", 0.1996, 0.9017, 0], ["O", "4h", 0.2329, 0.8439, 0.5], ["O", "8i", 0.028, 0.241, 0.219]]}}, "values": {"volume_Å3_per_atom": 14.07, "density_g_per_cm3": 10.24, "formation_energy_eV_per_atom": -2.782, "cohesive_energy_eV_per_atom": 6.31, "band_gap_eV": 3.22, "least_direct_gap_eV": 3.22, "magnetic_order": "none"}, "measured": ["Measured at an unlisted temperature: a = 5.840 Å, b = 11.706 Å and c = 8.175 Å (Philosophical Magazine, Part A 79, 847, 1999; COD 1521291). The relaxed volume is 0.7% larger. In the measured cell, the relaxed fractional coordinates put every atom within 0.06 Å of its measured place."], "notes_on_the_results": {"notes": ["Relaxed PbHfO₃: space group Pbam, 40 atoms in the primitive cell, 14.07 Å³ per atom, 10.24 g/cm³", "Neighbours: Pb1 has 4 O (1 at 2.45, 2 at 2.46 and 1 at 2.67 Å) [PbO₄, all to one side, with angles of 70, 81, 95 and 121°; 4 more O at 3.03 to 3.09 Å]. Pb2 has 8 O at 2.53 to 2.96 Å [2 more O at 3.26 to 3.36 Å]. Hf has 6 O at 2.04 to 2.17 Å [HfO₆ octahedron, angles 83 to 98°]. O1, O3 and O4 have 2 Hf at 2.08 to 2.12 Å (156 to 161° apart) and 2 Pb at 2.45 to 2.67 Å. O2 has 2 Hf at 2.04 Å (171° apart) and 2 Pb at 2.96 Å. O5 has 2 Hf at 2.05 and 2.17 Å (162° apart) and 2 Pb at 2.46 and 2.84 Å. The shortest Pb–Hf distance is 3.38 Å and Pb–Pb 3.76 Å.", "Formation energy: −2.782 eV per atom, from fcc Pb (space group Fm-3m), hcp Hf (space group P6_3/mmc) and O₂ molecules.", "Magnetism: no moments survive from a start with parallel spins.", "Band gap (r²SCAN): 3.22 eV, direct, at Γ. Spin–orbit coupling, which is left out, may narrow this gap. In our tests on 186 insulators with lead, pooled over methods from PBE and r²SCAN to hybrids and G₀W₀, it took 0.3 eV off the gap in the median, and up to 1.4."]}, "run_times": {"this_calculation": ["The learned potential PET-MAD, first guess at the structure, which DFT may not use (40 atoms): 22 s on 4 vCPUs (AMD EPYC).", "VASP, r²SCAN single point (40 atoms, 12 k-points, spin-polarised, light settings): 27 min on 4 vCPUs (Intel Xeon).", "VASP, r²SCAN single point (40 atoms, 36 k-points): 7.7 min on 16 vCPUs (Intel Xeon).", "The learned potential PET-OMat, finite-difference Hessian to precondition DFT's relaxation (40 atoms): 14 s on 4 vCPUs (AMD EPYC).", "VASP, r²SCAN relaxation (40 atoms, 12 k-points, 2 steps): 8.5 min on 16 vCPUs (AMD EPYC).", "VASP, r²SCAN single point with band energies (40 atoms, 16 k-points, bands at 62 k-points): 38 min on 16 vCPUs (AMD EPYC).", "Together these used 16 vCPU-hours."]}}